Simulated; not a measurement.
{"formula": "Cs2Pd(NO3)4", "space_group": "P2_1/c", "property": "electric field gradients and quadrupole couplings", "method": {"name": "r²SCAN", "program": "dft", "known_error": "In our tests on 74 crystals, 83 quadrupole couplings of various elements lay typically 10% from the measured ones, and within 25% four times in five, though small ones can be far off."}, "notes": ["The gradients are for atoms at rest. Vzz is the tensor's principal value of largest size. A coupling is the size of eQVzz/h, for the isotope's tabulated quadrupole moment Q (Stone, IAEA, INDC(NDS)-0833, 2021). A site's number counts its element's sites in the structure's order.", "The remaining notes are on the crystal's structure and ground state.", "In our tests on compounds of Rh, Ir, Pd, Pt or Au with oxygen or a halogen, the gap in r²SCAN was typically 30 to 50% narrower than HSE06's, which may itself be too wide."], "caution": "Some of these results are doubtful; see the notes after them.", "structure": {"cell": {"a": 7.938, "b": 8.356, "c": 10.271, "beta": 102.73}, "sites": [["Cs", "4e", 0.3435, 0.0748, 0.6837], ["Pd", "2a", 0, 0, 0], ["N", "4e", 0.1703, 0.0231, 0.2769], ["N", "4e", 0.3233, 0.6508, 0.4882], ["O", "4e", 0.0659, 0.5801, 0.7894], ["O", "4e", 0.1646, 0.0892, 0.1602], ["O", "4e", 0.2021, 0.5583, 0.4213], ["O", "4e", 0.2867, 0.0729, 0.3684], ["O", "4e", 0.3083, 0.7099, 0.5946], ["O", "4e", 0.4488, 0.6719, 0.4379]], "relaxed_in": "r²SCAN", "starting_structure": "a guess, made by putting other elements into another crystal's structure, and relaxing or resizing it with learned potentials"}, "values": {"sites": {"Cs": {"Vzz_1e21_V_per_m2": 5.96, "asymmetry": 0.72, "isotope": "133Cs", "quadrupole_coupling_size_MHz": 0.495, "highest_NQR_line_MHz": 0.1}, "Pd": {"Vzz_1e21_V_per_m2": null}, "N1": {"Vzz_1e21_V_per_m2": 1.2, "asymmetry": 0.2, "Vzz_axis": "towards a neighbouring O", "isotope": "14N", "quadrupole_coupling_size_MHz": 0.594, "highest_NQR_line_MHz": 0.475}, "N2": {"Vzz_1e21_V_per_m2": 1.08, "asymmetry": 0.26, "Vzz_axis": "towards a neighbouring O", "isotope": "14N", "quadrupole_coupling_size_MHz": 0.535, "highest_NQR_line_MHz": 0.436}, "O1": {"Vzz_1e21_V_per_m2": -20.9, "asymmetry": 0.94, "isotope": "17O", "quadrupole_coupling_size_MHz": 12.9, "highest_NQR_line_MHz": 3.45}, "O2": {"Vzz_1e21_V_per_m2": 21.6, "asymmetry": 0.09, "isotope": "17O", "quadrupole_coupling_size_MHz": 13.4, "highest_NQR_line_MHz": 4.01}, "O3": {"Vzz_1e21_V_per_m2": 21.5, "asymmetry": 0.09, "isotope": "17O", "quadrupole_coupling_size_MHz": 13.3, "highest_NQR_line_MHz": 3.99}, "O4": {"Vzz_1e21_V_per_m2": 21.1, "asymmetry": 0.9, "isotope": "17O", "quadrupole_coupling_size_MHz": 13.0, "highest_NQR_line_MHz": 3.5}, "O5": {"Vzz_1e21_V_per_m2": 20.7, "asymmetry": 1.0, "isotope": "17O", "quadrupole_coupling_size_MHz": 12.8, "highest_NQR_line_MHz": 3.39}, "O6": {"Vzz_1e21_V_per_m2": 20.9, "asymmetry": 0.93, "isotope": "17O", "quadrupole_coupling_size_MHz": 13.0, "highest_NQR_line_MHz": 3.47}}}, "ground_state": {"method": "r²SCAN", "program": "dft", "energy_above_hull_meV_per_atom": 0, "magnetic_order": "none"}, "notes_on_the_results": {"notes": ["In 10²¹ V/m², Vzz comes out as −19.6 (asymmetry 0.05) at Pd. That isn't given as a value, since it's what is left of large parts that cancel, on which our codes have disagreed.", "By Löwdin's projections, N1's p orbital along the axis of Vzz holds 0.98 electrons, and the two across it 1.07 each on average; N2's p orbital along the axis of Vzz holds 0.98 electrons, and the two across it 1.07 each on average. These counts move charge from anions to cations, so they compare only between sites with like neighbours, and to about 0.03 electron. In our tests an imbalance of under 0.2 electron followed the gradient poorly.", "Where the asymmetry is near 1, Vzz's sign and axis say little."]}, "run_times": {"this_property": ["r²SCAN single point with electric field gradients (38 atoms, 60 k-points): 24 s on 16 vCPUs (Intel Xeon).", "r²SCAN single point (38 atoms, 60 k-points): 31 s on 16 vCPUs (Intel Xeon).", "Together these used 15 vCPU-minutes."]}}